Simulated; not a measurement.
{"formula": "YAl3", "space_group": "P6_3/mmc", "property": "relaxed structure and ground state", "method": {"name": "r²SCAN+rVV10", "program": "dft", "in_general": "The crystal is relaxed with density functional theory in a plane-wave PAW code, using r²SCAN+rVV10, with spin. That is r²SCAN, a meta-GGA functional, with the nonlocal rVV10 term for dispersion forces. DFT starts from a learned potential's guess (PET-MAD or PET-OMat) where that lies near the starting structure, and from the starting structure too where the guess goes far. A few collinear magnetic orders are tried wherever a moment survives, and the relaxation keeps the starting symmetry unless such an order lowers it. All this is at 0 K, for perfectly ordered crystals, without zero-point energy, spin–orbit coupling or a Hubbard U."}, "structure": {"cell": {"a": 6.267, "c": 4.585}, "sites": [["Y", "2c", "1/3", "2/3", 0.25], ["Al", "6h", 0.8548, 0.7096, 0.25]], "relaxed_in": "r²SCAN+rVV10", "starting_structure": "a calculated one from the Materials Project", "before_relaxation": {"space_group": "P6_3/mmc", "cell": {"a": 6.266, "c": 4.595}, "sites": [["Y", "2c", "1/3", "2/3", 0.25], ["Al", "6h", 0.8548, 0.7096, 0.25]]}}, "values": {"volume_Å3_per_atom": 19.5, "density_g_per_cm3": 3.62, "formation_energy_eV_per_atom": -0.472, "cohesive_energy_eV_per_atom": 4.37, "band_gap_eV": 0.0, "magnetic_order": "none"}, "notes_on_the_results": {"notes": ["Relaxed YAl₃: space group P6_3/mmc, 8 atoms in the primitive cell, 19.50 Å³ per atom, 3.62 g/cm³", "Neighbours: Y has 12 Al (6 at 3.07 and 6 at 3.14 Å) [anticuboctahedron]. Al has 6 Al (2 at 2.73 and 4 at 2.78 Å) and 4 Y (2 at 3.07 and 2 at 3.14 Å).", "Formation energy: −0.472 eV per atom, from hcp Y (space group P6_3/mmc, ferromagnetic in r²SCAN+rVV10, unlike the real metal; the moments lower it by about 40 meV per atom) and fcc Al (space group Fm-3m).", "Cohesive energy: 4.37 eV per atom, from free atoms. The elements' own are Y 4.34, Al 3.74. The calculated values leave out spin–orbit coupling, which lowers the cohesive energy of this crystal by 0.01 eV per atom, to 4.36. That estimate has only the changes in the elements' own cohesive energies.", "Magnetism: no moments survive from a start with parallel spins.", "Band gap (r²SCAN+rVV10): none, so it is a metal. The density of states at the Fermi level, averaged over about 0.1 eV, is 0.34 per eV per atom."]}, "run_times": {"this_calculation": ["r²SCAN+rVV10 single point, 4 runs (8 atoms): from 5 s (288 k-points, light settings) to 7 s (288 k-points, spin-polarised, light settings) on 4 vCPUs (AMD EPYC), summing to 24 s.", "r²SCAN+rVV10 relaxation, 2 runs (8 atoms): 5 s (704 k-points, 5 steps) and 7 s (288 k-points, 6 steps) on 16 vCPUs.", "r²SCAN+rVV10 single point with band energies (8 atoms, 441 k-points, bands at 148 k-points): 7 s on 16 vCPUs (Intel Xeon).", "Together these used 6.7 vCPU-minutes."]}}